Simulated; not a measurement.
{"formula": "LuZn2", "space_group": "Imma", "property": "plasma frequency and Fermi velocity", "method": {"name": "r²SCAN", "program": "The DFT code and BoltzTraP2 26.3.1", "known_error": "In our tests on 28 metals, its plasma frequencies missed the measured ones by 13% in the median and were mostly too high, most of all in the magnets Fe and FeSn, at 1.7 and 2.6 times the measured."}, "notes": ["BoltzTraP2 interpolated the bands from 832 irreducible k-points. The sums over the Fermi surface are at 300 K, without spin–orbit coupling. The plasma frequency is Drude's, unscreened. All electrons are taken to have one mean free path λ, which isn't calculated. Correlations that make electrons heavier are left out."], "structure": {"cell": {"a": 4.355, "b": 6.825, "c": 7.47}, "sites": [["Lu", "4e", 0, 0.25, 0.027], ["Zn", "8h", 0, 0.0391, 0.6659]], "relaxed_in": "r²SCAN", "starting_structure": "a calculated one from the Materials Project"}, "values": {"plasma_frequency_eV": 4.78, "rms_fermi_velocity_1e5_m_per_s": 6.12, "resistivity_times_mean_free_path_1e-16_ohm_m2": 13.9, "lowest_plasma_frequency_eV": 4.13, "highest_plasma_frequency_eV": 5.46, "resistivity_times_mean_free_path_along_best_axis_1e-16_ohm_m2": 11.8, "resistivity_times_mean_free_path_along_worst_axis_1e-16_ohm_m2": 17.8}, "ground_state": {"method": "r²SCAN", "program": "dft", "energy_above_hull_meV_per_atom": 0, "magnetic_order": "none"}, "notes_on_the_results": {"notes": ["The plasma frequency is 5.46 eV along a, 4.66 along b and 4.13 along c, with a root mean square of 4.78. On their own k-mesh, these sums have 0.43 states per eV and atom at the Fermi level.", "The resistivity times λ is 11.8 × 10⁻¹⁶ Ω m² along a, 13.3 along b and 17.8 along c, with a harmonic mean of 13.9."]}, "run_times": {"this_property": ["r²SCAN single point with band energies (6 atoms, 500 k-points, bands at 120 k-points): 17 s on 4 vCPUs (AMD EPYC).", "r²SCAN single point with band energies, 4 runs (6 atoms, 500 k-points): from 11 s (bands at 320 k-points) to 16 s (bands at 832 k-points) on 16 vCPUs (AMD EPYC), summing to 52 s.", "BoltzTraP2, band interpolation and Boltzmann transport, 3 runs (6 atoms, 5 bands): from 6 s (120 irreducible k-points) to 10 s (832 irreducible k-points) on 4 vCPUs (Intel Xeon), summing to 23 s.", "Together these used 17 vCPU-minutes."]}}